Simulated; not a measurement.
{"formula": "ErZn12", "space_group": "I4/mmm", "property": "electric field gradients and quadrupole couplings", "method": {"name": "r²SCAN", "program": "our DFT code", "known_error": "In our tests on 74 crystals, 83 quadrupole couplings of various elements lay typically 10% from the measured ones, and within 25% four times in five, though small ones can be far off."}, "notes": ["The gradients are for atoms at rest. Vzz is the tensor's principal value of largest size. A coupling is the size of eQVzz/h, for the isotope's tabulated quadrupole moment Q (Stone, IAEA, INDC(NDS)-0833, 2021). A site's number counts its element's sites in the structure's order.", "In our tests on five metals of lanthanides with 4f in the core, each relaxed in both codes, our DFT code's and VASP's gradients at atoms other than the lanthanide and Pt differed by up to a quarter, and small ones and their asymmetries by more.", "Any hyperfine field from the 4f moments of Er is left out.", "The remaining notes are on the crystal's structure and ground state.", "Er is calculated as trivalent, with its 4f electrons held in the core, so their moment and levels are left out. Its PAW file is pslibrary's, regenerated with an added f projector that was set by agreement with VASP."], "caution": "Some of these results are doubtful; see the notes after them.", "structure": {"cell": {"a": 8.725, "c": 5.112}, "sites": [["Er", "2a", 0, 0, 0], ["Zn", "8f", 0.25, 0.25, 0.25], ["Zn", "8i", 0.354, 0, 0], ["Zn", "8j", 0.2831, 0.5, 0]], "relaxed_in": "r²SCAN", "starting_structure": "a measured one from the Crystallography Open Database"}, "values": {"sites": {"Er": {"Vzz_1e21_V_per_m2": null}, "Zn1": {"Vzz_1e21_V_per_m2": 1.5, "asymmetry": 0.96, "Vzz_axis": "at right angles to c", "isotope": "67Zn", "quadrupole_coupling_size_MHz": 4.42, "highest_NQR_line_MHz": 1.18}, "Zn2": {"Vzz_1e21_V_per_m2": -3.62, "asymmetry": 0.82, "Vzz_axis": "at right angles to c (towards a neighbouring Zn)", "isotope": "67Zn", "quadrupole_coupling_size_MHz": 10.7, "highest_NQR_line_MHz": 2.91}, "Zn3": {"Vzz_1e21_V_per_m2": 1.92, "asymmetry": 0.18, "Vzz_axis": "at right angles to c", "isotope": "67Zn", "quadrupole_coupling_size_MHz": 5.66, "highest_NQR_line_MHz": 1.69}}}, "ground_state": {"method": "r²SCAN", "program": "our DFT code", "energy_above_hull_meV_per_atom": 0, "magnetic_order_without_4f_moments": "none"}, "notes_on_the_results": {"notes": ["In 10²¹ V/m², Vzz comes out as +0.93 (asymmetry 0.00) at Er. That isn't given as a value, since the 4f electrons are frozen as a round shell, which leaves out their own gradient.", "At Zn1, a coarser mesh of k-points changes the gradient by 6%.", "At Zn3, a coarser mesh of k-points changes the gradient by 9%.", "Where the asymmetry is near 1, Vzz's sign and axis say little."]}, "run_times": {"this_property": ["Our DFT code, r²SCAN single point with electric field gradients (13 atoms, 1,215 k-points): 14 s on 16 vCPUs (AMD EPYC).", "Our DFT code, r²SCAN single point with electric field gradients (13 atoms, 500 k-points): 29 s on 4 vCPUs (AMD EPYC).", "Together these used 5.7 vCPU-minutes."]}}